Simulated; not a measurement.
{"subject": "A step of wet etching: the Si–H bond of Si(OSiH₃)₂(SiH₃)–H, attacked in water by water, with 3 further water molecules", "context": "The cluster is a free molecule that stands for one site of silicon's native oxide, with no lattice to hold it. The etchant is met in rinses and every aqueous bath. Clusters and etchants are crossed systematically, so this needn't be a workable etch, and one step's rate isn't a film's etch rate.", "cluster_smiles": "[SiH3]O[Si:1]([SiH3])(O[SiH3])[H:2]", "etchant_smiles": "[OH2:3]", "numbered_atoms": "1 is the centre, 2 leaves it, and 3 or an atom like it attacks. Protons on N, O, S and halogens are free to move, so the names are of the starting forms.", "total_charge": 0, "method": {"search": "A learned potential (OrbMol-v2), with a correction for the solvent that we fitted to DFT, searched at random for the complexes, intermediates and saddles, with protons passing directly or by way of the other molecules. It kept only paths on which the named etchant breaks the named bond, though a water may bind the centre too, and which leave the cluster's other bonds whole. So an attack by another of the molecules, on another bond or on a capping group may be faster. Most of that search ran on a quicker network that we taught to copy the potential, which then refined the lowest. All structures are closed shells, so no path by way of radicals, or of the solid's own electrons and holes, was searched.", "structures_and_vibrations": "B3LYP-D4 in PySCF, in a C-PCM continuum of water with SMD's radii (but at least 2 Å for metals), then converged the lowest candidates, followed each saddle downhill to both its ends by relaxations in short steps, and gave the vibrations, by differences of its forces. Its basis is def2-SVP on H to F, and def2-TZVP on heavier atoms without the main groups' f functions, with diffuse functions on N, chalcogens and halogens. Every structure, vibration and energy here is from DFT or beyond. ", "energies": "Final energies are single points by PySCF, in the def2-TZVPD basis with density fitting, in SMD's continuum of water at 25 °C, with SMD18's radii for Br and I and at least 2 Å for each metal. Elements past Kr have def2's scalar-relativistic core potentials, and there is no other relativity, no spin–orbit coupling and no counterpoise correction. The second continuum is C-PCM, with 1.2 times the van der Waals radii (1.32 Å for H, and at least 2.4 Å for metals) and no surface tensions. The values in a vacuum are on the same structures. There most ions with two or more negative charges don't bind their last electrons, which only the basis holds in. CCSD(T) is a composite estimate of its basis limit in a vacuum, with ωB97M-V's solvation energy added: Hartree–Fock in quadruple zeta, MP2's correlation extrapolated from triple and quadruple zeta (both by PySCF), and Psi4's DLPNO-CCSD(T) less its local MP2 in triple zeta, with its normal cut-offs, but for a tight one on pairs and looser ones on triples. The bases are jun-cc-pV(n+d)Z for H, B to F and Al to Cl, cc-pwCVnZ for the d block, and aug-cc-pwCVnZ less its highest diffuse shell for the heavier p block, with core potentials from Cu on. The d block's outer cores and the heavier p block's d shells are correlated, and other cores are frozen. On 14 small reactions of ours, the local approximation was 0.014 eV (0.6% of their mean size) from canonical CCSD(T) on average, and at most 0.04 eV (3%), and bound every complex a little too weakly.", "charges_and_bond_orders": "Charges, Wiberg's bond orders (both in intrinsic atomic orbitals) and frontier levels are ωB97M-V's in SMD. Atoms are numbered by their lines in that point's own structure, and angles are in degrees.", "free_energies": "A free energy adds to each method's energy the zero-point and thermal terms of a rigid rotor and harmonic oscillator, with Grimme's free-rotor entropy for soft modes, at 1 mol/L. Each state is the lowest arrangement that was found for it, with no symmetry number or entropy of conformers, so values are for one bond. Changes of conformer and of hydrogen bonds, the moves of protons away from an intermediate's centre or within the reactants' and products' complexes, and a metal's uptake of water are all taken to be fast.", "barriers_and_rates": "The barrier is the largest rise in free energy along the path, from the separate reactants, their complex, or any intermediate that is reached before that rise's top. B3LYP-D4, with estimated thermal terms, judges which minima off the path are so reached. But where such a minimum seemed deep enough to raise the barrier, and its way in lay within about 30 kJ/mol of that top, ωB97M-V at 25 °C settles it for all methods. Every method's barrier is along the path that is lowest by ωB97M-V, which needn't be its own lowest. Rates are Eyring's, with no tunnelling or recrossing. The continuum is that of pure water at 25 °C at every temperature, which is a rough stand-in for a hot or concentrated bath, and its own entropy is counted in the energy. Bringing molecules together costs a gas's entropy here, so a barrier from the separate reactants probably grows too fast with temperature, by roughly 15 kJ/mol in 100 K, and these rates give no reliable activation energy."}, "known_errors": "These calculations missed their check against measurements, in every method. On 31 measured rates of molecules in water, ωB97M-V's barriers are 13 kJ/mol (17%) off on average, which is over a hundredfold in rate. It orders 49 of 53 clearly different pairs of molecules' rates rightly, but its differences are about as far off as the measured ones are large. Against 19 etch rates of Si, Ge and their compounds, each taken as one site's barrier, it's 27 kJ/mol (30%) off, and orders only 16 of 21 clear pairs rightly, so it doesn't predict selectivities. Its 22 activation energies are 30 kJ/mol (51%) too low on average. No molecule tested an oxidation, fluoride's attack on Si, or any bond of Si or Ge but Si–O, and nothing tested HfO₂, ZrO₂, a low-k film or any III–V compound but AlN. For Si–Si and Si–H bonds, ωB97M-V's barriers are 4 kJ/mol (5%) off on average against five etch rates of silicon, in baths with no oxidant. In our own tests, three new searches in place of the one, with an earlier and less thorough way of following them up, moved 102 barriers by 4 kJ/mol (6%) on average, 13 of them by over 10, and by at most 26. Converging and vibrating the structures again in a triple-zeta basis on every atom moved 21 smaller cases' barriers by 1.2 kJ/mol (1.4%) on average, and by at most 4. The forces leave out the grid's response. Adding it, on a finer grid, moved 34 structures' free energies by 0.3 kJ/mol on average (0.4% of a typical barrier), and by at most 3.", "separate_reactants": {"about": "The zero of every level is the cluster alone at 1 mol/L, and the etchant together with its waters at 13.8 mol/L, which is pure water's 55.3 shared among such clusters, each in the continuum.", "cluster": {"centre": "Si3", "centre's_charge": 1.24, "centre's_neighbours": [{"atoms": "Si3–H10", "group": "H, which leaves", "length_ang": 1.479, "bond_order": 0.88, "charge": -0.18}, {"atoms": "Si3–O2", "group": "O(Si)", "length_ang": 1.641, "bond_order": 0.73, "charge": -1.01, "hydrogen_bonds_accepted": 0, "angle_from_the_leaving_atom": 107}, {"atoms": "Si3–Si4", "group": "SiH₃", "length_ang": 2.351, "bond_order": 0.93, "charge": 0.31, "angle_from_the_leaving_atom": 114}, {"atoms": "Si3–O5", "group": "O(Si)", "length_ang": 1.641, "bond_order": 0.73, "charge": -1.01, "hydrogen_bonds_accepted": 0, "angle_from_the_leaving_atom": 107}], "highest_filled_eV": -9.711, "lowest_empty_eV": 0.897}, "etchant_with_its_waters": {"molecules": "4 H₂O", "highest_filled_eV": -11.552}}, "mechanism": "associative: the centre takes a new group, and the bond breaks afterwards", "lowest_path_found": [{"point": "the reactants' complex", "molecules": "Si₄H₁₀O₂ + 4 H₂O", "free_energy_at_25_C_kJ_per_mol": {"ωB97M-V": 28.7, "PBE0-D3(BJ)": 27.1, "r²SCAN-D4": 26.9, "LC-ωPBE-D3(BJ)": 29.0, "ωB97M-V in C-PCM": 34.3}, "energy_without_thermal_terms_by_ωB97M-V_kJ_per_mol": -23.0, "centre": "Si3", "centre's_charge": 1.2, "centre's_neighbours": [{"atoms": "Si3–H7", "group": "H, which leaves", "length_ang": 1.477, "bond_order": 0.89, "charge": -0.17}, {"atoms": "Si3–O2", "group": "O(Si)", "length_ang": 1.653, "bond_order": 0.72, "charge": -1.0, "hydrogen_bonds_accepted": 1, "angle_from_the_leaving_atom": 107}, {"atoms": "Si3–Si4", "group": "SiH₃", "length_ang": 2.351, "bond_order": 0.93, "charge": 0.33, "angle_from_the_leaving_atom": 114}, {"atoms": "Si3–O5", "group": "O(Si)", "length_ang": 1.651, "bond_order": 0.72, "charge": -1.0, "hydrogen_bonds_accepted": 1, "angle_from_the_leaving_atom": 106}]}, {"point": "saddle 1", "what": "Between the two ends of its descents, Si3–O9 forms, H22 moves from O8 to O10 and H24 moves from O9 to O8.", "unstable_mode_per_cm": "413i", "that_mode_mostly_changes": ["O8–H22", "O10–H22"], "free_energy_at_25_C_kJ_per_mol": {"ωB97M-V": 86.0, "PBE0-D3(BJ)": 81.3, "r²SCAN-D4": 72.2, "LC-ωPBE-D3(BJ)": 84.1, "ωB97M-V in C-PCM": 94.9}, "energy_without_thermal_terms_by_ωB97M-V_kJ_per_mol": 31.8, "centre": "Si3", "centre's_charge": 1.23, "centre's_neighbours": [{"atoms": "Si3–H7", "group": "H, which leaves", "length_ang": 1.485, "bond_order": 0.84, "charge": -0.22}, {"atoms": "Si3–O2", "group": "O(Si)", "length_ang": 1.682, "bond_order": 0.67, "charge": -1.0, "hydrogen_bonds_accepted": 0, "angle_from_the_leaving_atom": 117}, {"atoms": "Si3–Si4", "group": "SiH₃", "length_ang": 2.362, "bond_order": 0.89, "charge": 0.27, "angle_from_the_leaving_atom": 128}, {"atoms": "Si3–O5", "group": "O(Si)", "length_ang": 1.827, "bond_order": 0.47, "charge": -1.02, "hydrogen_bonds_accepted": 1, "angle_from_the_leaving_atom": 88}, {"atoms": "Si3–O9", "group": "OH", "length_ang": 1.838, "bond_order": 0.49, "charge": -0.88, "hydrogen_bonds_accepted": 1, "angle_from_the_leaving_atom": 85}], "other_changing_bonds": [{"atoms": "O8–H22", "length_ang": 1.273, "bond_order": 0.37}, {"atoms": "O8–H24", "length_ang": 1.029, "bond_order": 0.66}, {"atoms": "O9–H24", "length_ang": 1.549, "bond_order": 0.18}, {"atoms": "O10–H22", "length_ang": 1.155, "bond_order": 0.47}]}, {"point": "intermediate 1", "what": "an adduct", "molecules": "Si₄H₁₁O₃⁻ + H₃O⁺ + 2 H₂O", "free_energy_at_25_C_kJ_per_mol": {"ωB97M-V": 75.1, "PBE0-D3(BJ)": 70.0, "r²SCAN-D4": 65.0, "LC-ωPBE-D3(BJ)": 75.2, "ωB97M-V in C-PCM": 85.9}, "energy_without_thermal_terms_by_ωB97M-V_kJ_per_mol": 19.4, "centre": "Si3", "centre's_charge": 1.23, "centre's_neighbours": [{"atoms": "Si3–H7", "group": "H, which leaves", "length_ang": 1.497, "bond_order": 0.81, "charge": -0.23}, {"atoms": "Si3–O2", "group": "O(Si)", "length_ang": 1.791, "bond_order": 0.52, "charge": -1.05, "hydrogen_bonds_accepted": 0, "angle_from_the_leaving_atom": 92}, {"atoms": "Si3–Si4", "group": "SiH₃", "length_ang": 2.351, "bond_order": 0.9, "charge": 0.29, "angle_from_the_leaving_atom": 121}, {"atoms": "Si3–O5", "group": "O(Si)", "length_ang": 1.867, "bond_order": 0.44, "charge": -0.99, "hydrogen_bonds_accepted": 1, "angle_from_the_leaving_atom": 88}, {"atoms": "Si3–O10", "group": "OH", "length_ang": 1.705, "bond_order": 0.67, "charge": -0.87, "hydrogen_bonds_accepted": 1, "angle_from_the_leaving_atom": 119}]}, {"point": "saddle 2", "what": "Between the two ends of its descents, Si3–H7 breaks, H21 moves from O9 to O8 and H22 moves from O8 to H7.", "unstable_mode_per_cm": "423i", "that_mode_mostly_changes": ["H7–H22", "O8–H22", "Si3–H7"], "free_energy_at_25_C_kJ_per_mol": {"ωB97M-V": 95.6, "PBE0-D3(BJ)": 86.7, "r²SCAN-D4": 73.0, "LC-ωPBE-D3(BJ)": 95.3, "ωB97M-V in C-PCM": 105.2}, "energy_without_thermal_terms_by_ωB97M-V_kJ_per_mol": 44.6, "centre": "Si3", "centre's_charge": 1.35, "centre's_neighbours": [{"atoms": "Si3–H7", "group": "H, which leaves", "length_ang": 1.699, "bond_order": 0.45, "charge": -0.32}, {"atoms": "Si3–O2", "group": "O(Si)", "length_ang": 1.677, "bond_order": 0.67, "charge": -1.02, "hydrogen_bonds_accepted": 0, "angle_from_the_leaving_atom": 87}, {"atoms": "Si3–Si4", "group": "SiH₃", "length_ang": 2.342, "bond_order": 0.89, "charge": 0.31, "angle_from_the_leaving_atom": 81}, {"atoms": "Si3–O5", "group": "O(Si)", "length_ang": 1.729, "bond_order": 0.56, "charge": -1.03, "hydrogen_bonds_accepted": 0, "angle_from_the_leaving_atom": 179}, {"atoms": "Si3–O11", "group": "OH", "length_ang": 1.701, "bond_order": 0.66, "charge": -0.87, "hydrogen_bonds_accepted": 1, "angle_from_the_leaving_atom": 87}], "other_changing_bonds": [{"atoms": "H7–H22", "length_ang": 1.135, "bond_order": 0.26}, {"atoms": "O8–H21", "length_ang": 1.05, "bond_order": 0.61}, {"atoms": "O8–H22", "length_ang": 1.114, "bond_order": 0.54}, {"atoms": "O9–H21", "length_ang": 1.472, "bond_order": 0.22}]}, {"point": "the products' complex", "molecules": "Si₄H₁₀O₃ + H₂ + 3 H₂O", "free_energy_at_25_C_kJ_per_mol": {"ωB97M-V": -76.9, "PBE0-D3(BJ)": -71.8, "r²SCAN-D4": -82.3, "LC-ωPBE-D3(BJ)": -74.9, "ωB97M-V in C-PCM": -73.2}, "energy_without_thermal_terms_by_ωB97M-V_kJ_per_mol": -103.4, "centre": "Si3", "centre's_charge": 1.52, "centre's_neighbours": [{"atoms": "Si3–H7", "group": "H₂, which leaves", "length_ang": 4.248, "bond_order": 0, "charge": 0.01}, {"atoms": "Si3–O2", "group": "O(Si)", "length_ang": 1.634, "bond_order": 0.73, "charge": -1.01, "hydrogen_bonds_accepted": 0}, {"atoms": "Si3–Si4", "group": "SiH₃", "length_ang": 2.334, "bond_order": 0.91, "charge": 0.33}, {"atoms": "Si3–O5", "group": "O(Si)", "length_ang": 1.636, "bond_order": 0.72, "charge": -1.01, "hydrogen_bonds_accepted": 0}, {"atoms": "Si3–O11", "group": "OH", "length_ang": 1.643, "bond_order": 0.75, "charge": -0.91, "hydrogen_bonds_accepted": 1}], "imaginary_modes_counted_as_real_per_cm": ["51i"]}], "barrier": {"at_25_C_kJ_per_mol": {"ωB97M-V": 95.6, "PBE0-D3(BJ)": 86.7, "r²SCAN-D4": 73.0, "LC-ωPBE-D3(BJ)": 95.3, "ωB97M-V in C-PCM": 105.2}, "range_over_the_methods_kJ_per_mol": 32.2, "that_range_as_percent_of_ωB97M-V's_barrier": 34, "by_ωB97M-V_it_runs": "from the separate reactants to saddle 2", "its_parts_by_ωB97M-V_kJ_per_mol": {"energy_in_a_vacuum": 81.8, "the_continuum": -37.2, "zero_point_energy": -2.1, "thermal_enthalpy": -4.9, "minus_T_times_entropy": 58.1}, "the_same_rise_by_the_structures'_B3LYP-D4_kJ_per_mol": 108.8}, "rates": [{"celsius": 25, "barrier_by_ωB97M-V_kJ_per_mol": 95.6, "log10_of_the_rate_per_second_in_pure_water": {"ωB97M-V": -4.0, "PBE0-D3(BJ)": -2.4, "r²SCAN-D4": 0.0, "LC-ωPBE-D3(BJ)": -3.9, "ωB97M-V in C-PCM": -5.6}}, {"celsius": 80, "barrier_by_ωB97M-V_kJ_per_mol": 106.4, "log10_of_the_rate_per_second_in_pure_water": {"ωB97M-V": -2.9, "PBE0-D3(BJ)": -1.5, "r²SCAN-D4": 0.5, "LC-ωPBE-D3(BJ)": -2.8, "ωB97M-V in C-PCM": -4.3}}, {"celsius": 160, "barrier_by_ωB97M-V_kJ_per_mol": 122.0, "log10_of_the_rate_per_second_in_pure_water": {"ωB97M-V": -1.8, "PBE0-D3(BJ)": -0.7, "r²SCAN-D4": 1.0, "LC-ωPBE-D3(BJ)": -1.7, "ωB97M-V in C-PCM": -2.9}}], "net_reaction": {"about": "That bond's reaction with the neutral reagent, between separate molecules in the continuum with no explicit water, each at 1 mol/L but for water, which is pure. Against eight measured equilibria, ωB97M-V's net reactions are 28 kJ/mol (109%) too favourable for the four in which HF replaces a borate's OH, and 6 (47%) off on average for the rest.", "smiles": "O + [SiH3]O[SiH]([SiH3])O[SiH3] >> O[Si]([SiH3])(O[SiH3])O[SiH3] + [H][H]", "free_energy_at_25_C_kJ_per_mol": {"ωB97M-V": -91.7, "PBE0-D3(BJ)": -83.7, "r²SCAN-D4": -97.6, "LC-ωPBE-D3(BJ)": -86.9, "CCSD(T)": -90.1, "ωB97M-V in C-PCM": -98.9}, "energy_without_thermal_terms_by_ωB97M-V_kJ_per_mol": -81.0}, "other_saddles_or_held_points": {"about": "These are the structures' own B3LYP-D4 energies, with no thermal terms, above the reactants' complex. None is on the paths above.", "list": [{"between": ["the reactants' complex", "an adduct"], "is_a_saddle": true, "energy_kJ_per_mol": 46.4, "changing_bonds_ang": ["Si–O 2.13"]}, {"between": ["the products' complex", "an adduct"], "is_a_saddle": true, "energy_kJ_per_mol": 89.3, "changing_bonds_ang": ["Si–H 1.72", "H–H 1.13", "O–H 1.49", "O–H 1.05", "O–H 1.11"]}, {"between": ["the reactants' complex", "the products' complex"], "is_a_saddle": true, "energy_kJ_per_mol": 103.3, "changing_bonds_ang": ["Si–H 1.66", "H–H 1.28", "O–H 1.38", "O–H 1.70", "O–H 1.09", "O–H 1.05"]}]}, "starts_in_the_search": 9172, "series": ["Si–H, with SiH₃ or OSiH₃ on the centre, in which what changes is the number of OSiH₃ groups on the centre", "Si(OSiH₃)₂(SiH₃)–H with each etchant"], "structures_ang": {"the separate cluster": ["Si -0.130 -2.521 0.706", "O -0.187 -1.541 -0.617", "Si -0.222 -0.019 -1.230", "Si -2.047 1.151 -0.322", "O 1.175 0.759 -0.861", "Si 2.127 1.476 0.278", "H 1.213 -2.439 1.330", "H -1.158 -2.097 1.688", "H -0.397 -3.907 0.261", "H -0.267 -0.149 -2.703", "H -3.322 0.463 -0.657", "H -2.097 2.537 -0.858", "H -1.918 1.218 1.158", "H 3.106 2.340 -0.419", "H 1.288 2.294 1.187", "H 2.836 0.436 1.060"], "the reactants' complex": ["Si 1.948 -1.338 -2.101", "O 0.646 -0.977 -1.133", "Si -0.777 -0.136 -1.115", "Si -1.423 0.456 -3.297", "O -0.562 1.221 -0.201", "Si 0.384 2.586 -0.150", "H -1.768 -0.963 -0.398", "O -1.539 -2.028 2.471", "O 1.081 -1.804 1.651", "O 1.202 0.655 2.924", "O -1.539 0.743 2.553", "H 1.588 -1.064 -3.512", "H 2.270 -2.770 -1.916", "H 3.096 -0.497 -1.695", "H -2.721 1.178 -3.241", "H -0.401 1.345 -3.909", "H -1.577 -0.759 -4.139", "H 0.108 3.413 -1.349", "H 1.813 2.200 -0.129", "H 0.024 3.325 1.078", "H -0.603 -2.050 2.146", "H -1.649 -0.239 2.533", "H 1.450 0.622 3.860", "H 1.009 -1.578 0.706", "H 0.220 0.763 2.917", "H -2.068 -2.354 1.727", "H -1.440 0.988 1.615", "H 1.229 -0.938 2.102"], "saddle 1": ["Si -0.494 0.047 -3.614", "O -0.531 -0.526 -2.079", "Si -0.108 0.027 -0.548", "Si 1.935 -0.820 0.281", "O -0.914 -1.394 0.270", "Si -1.493 -2.802 -0.322", "H -1.078 0.910 0.149", "O 0.847 3.008 1.005", "O 0.648 1.595 -1.138", "O 0.410 1.668 2.980", "O -1.054 -0.456 2.780", "H -1.011 -1.025 -4.500", "H 0.888 0.389 -4.041", "H -1.351 1.250 -3.770", "H 1.982 -0.785 1.772", "H 3.162 -0.106 -0.186", "H 2.109 -2.254 -0.099", "H -1.867 -3.671 0.827", "H -2.708 -2.614 -1.160", "H -0.486 -3.533 -1.138", "H 0.193 3.725 0.956", "H 0.596 2.281 2.019", "H 1.505 1.521 -1.585", "H 0.781 2.487 0.121", "H -0.180 0.839 2.848", "H 1.267 1.353 3.317", "H -1.069 -0.868 1.872", "H -1.979 -0.247 2.983"], "intermediate 1": ["Si -2.732 0.984 -3.015", "O -2.045 0.979 -1.539", "Si -0.876 -0.123 -0.746", "Si 0.769 1.536 -0.999", "O 0.305 -1.292 0.105", "Si 0.816 -2.713 -0.550", "H -1.086 -1.181 -1.785", "O -0.870 0.590 3.077", "O 1.246 -0.633 2.329", "O -1.830 -0.153 0.666", "O 3.269 0.986 2.078", "H -1.719 1.103 -4.103", "H -3.510 -0.261 -3.272", "H -3.657 2.142 -3.120", "H 0.401 2.756 -0.220", "H 0.857 1.968 -2.425", "H 2.158 1.175 -0.589", "H 1.454 -2.504 -1.876", "H -0.306 -3.673 -0.723", "H 1.818 -3.302 0.373", "H -1.320 0.328 2.229", "H -1.363 0.146 3.785", "H 0.889 -0.910 1.376", "H 0.468 -0.118 2.753", "H 2.036 -0.006 2.222", "H -2.637 0.367 0.529", "H 4.118 0.569 2.297", "H 3.347 1.240 1.143"], "saddle 2": ["Si -0.287 -2.463 -0.355", "O 0.313 -0.995 -0.798", "Si 1.015 0.236 0.100", "Si 3.331 0.564 -0.026", "O 0.973 -0.646 1.586", "Si 0.566 -0.402 3.145", "H 1.067 1.133 -1.343", "O -0.557 1.087 -2.896", "O -2.645 0.066 -1.919", "O -2.639 0.534 0.730", "O -0.028 1.439 0.697", "H -0.849 -3.081 -1.581", "H -1.372 -2.344 0.650", "H 0.774 -3.354 0.178", "H 3.835 0.005 -1.315", "H 4.174 -0.011 1.064", "H 3.610 2.030 -0.069", "H 0.990 -1.588 3.933", "H 1.240 0.798 3.710", "H -0.901 -0.229 3.319", "H -1.439 0.691 -2.486", "H 0.239 1.099 -2.118", "H -3.456 0.448 -2.288", "H -0.732 2.014 -3.137", "H -2.666 -0.301 1.222", "H -1.713 0.859 0.836", "H -2.691 0.224 -0.934", "H -0.153 2.187 0.094"], "the products' complex": ["Si 2.606 -0.158 -2.492", "O 1.097 0.436 -2.193", "Si -0.260 0.328 -1.288", "Si -2.143 0.540 -2.650", "O -0.304 -1.130 -0.547", "Si 0.220 -2.120 0.662", "H -3.358 -1.249 1.153", "O 0.530 0.702 3.540", "O 2.179 1.337 1.419", "O -1.640 1.345 2.004", "O -0.134 1.521 -0.164", "H 3.609 0.643 -1.750", "H 2.862 -0.062 -3.947", "H 2.683 -1.574 -2.056", "H -3.375 0.572 -1.818", "H -2.232 -0.610 -3.589", "H -2.071 1.796 -3.441", "H 1.650 -1.854 0.951", "H -0.583 -1.889 1.884", "H 0.052 -3.520 0.210", "H -0.931 1.054 2.633", "H 0.592 -0.246 3.735", "H 1.200 0.863 2.830", "H 1.440 1.455 0.780", "H -3.368 -0.826 0.520", "H -2.233 0.582 1.913", "H 2.675 0.574 1.083", "H -0.762 1.491 0.619"]}, "run_times": ["search by a learned potential (OrbMol-v2) plus a model of solvation (28 atoms): 765 s on 32 vCPUs (AMD EPYC).", "convergence of saddles, with the descents to their ends, by B3LYP-D4 in C-PCM water, in PySCF, 5 runs (28 atoms): 636 to 788 s each on 8 vCPUs (AMD EPYC, Intel Xeon).", "relaxation of the lowest candidates by B3LYP-D4 in C-PCM water, in PySCF, 4 runs (17 to 28 atoms): 199 to 516 s each on 8 vCPUs (AMD EPYC).", "vibrations by B3LYP-D4 in C-PCM water, in PySCF, 5 runs (28 atoms): 499 to 593 s each on 32 vCPUs (AMD EPYC, Intel Xeon).", "search by a learned potential (OrbMol-v2) plus a model of solvation, 3 runs (12 to 17 atoms): 148 to 287 s each on 16 vCPUs (AMD EPYC).", "relaxation of the lowest candidates by B3LYP-D4 in C-PCM water, in PySCF, 4 runs (2 to 16 atoms): 12 to 212 s each on 4 vCPUs (AMD EPYC).", "vibrations by B3LYP-D4 in C-PCM water, in PySCF, 2 runs (16 to 17 atoms): 169 to 204 s each on 16 vCPUs (AMD EPYC).", "vibrations by B3LYP-D4 in C-PCM water, in PySCF, 3 runs (2 to 12 atoms): 4 to 235 s each on 4 vCPUs (AMD EPYC, Intel Xeon).", "search by a learned potential (OrbMol-v2) plus a model of solvation, 2 runs (2 to 3 atoms): 10 to 13 s each on 4 vCPUs (AMD EPYC).", "def2-TZVPD single points in PySCF, in four functionals in SMD water, and in ωB97M-V also in C-PCM and a vacuum, 10 runs (2 to 28 atoms): 5 to 1,103 s each on 4 vCPUs (AMD EPYC, Intel Xeon)."]}